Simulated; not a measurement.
{"formula": "ZrSi", "space_group": "Pnma", "property": "relaxed structure and ground state", "method": {"name": "revPBE+D3", "program": "dft", "in_general": "The crystal is relaxed with density functional theory in a plane-wave PAW code, using revPBE+D3, with spin. That is revPBE, a GGA functional, with the D3(BJ) correction for dispersion forces. DFT starts from a learned potential's guess (PET-MAD or PET-OMat) where that lies near the starting structure, and from the starting structure too where the guess goes far. A few collinear magnetic orders are tried wherever a moment survives, and the relaxation keeps the starting symmetry unless such an order lowers it. All this is at 0 K, for perfectly ordered crystals, without zero-point energy, spin–orbit coupling or a Hubbard U."}, "values": {"volume_Å3_per_atom": 16.86, "density_g_per_cm3": 5.87, "formation_energy_eV_per_atom": -1.102, "band_gap_eV": 0.0, "magnetic_order": "none"}, "structure": {"cell": {"a": 6.887, "b": 3.737, "c": 5.242}, "sites": [["Zr", "4c", 0.1748, 0.25, 0.1244], ["Si", "4c", 0.0431, 0.25, 0.6378]], "relaxed_in": "revPBE+D3", "starting_structure": "a calculated one from the Materials Project", "before_relaxation": {"space_group": "Pnma", "cell": {"a": 7.007, "b": 3.793, "c": 5.317}, "sites": [["Zr", "4c", 0.1752, 0.25, 0.1246], ["Si", "4c", 0.0427, 0.25, 0.6369]]}}, "notes_on_the_results": {"notes": ["Relaxed ZrSi: space group Pnma, 8 atoms in the primitive cell, 16.86 Å³ per atom, 5.87 g/cm³", "Neighbours: Zr has 7 Si at 2.70 to 2.88 Å and 6 Zr (2 at 3.32 and 4 at 3.38 Å). Si has 2 Si at 2.44 Å (100° apart) and 7 Zr at 2.70 to 2.88 Å.", "Formation energy: −1.102 eV per atom, from hcp Zr (space group P6_3/mmc) and Si (space group Fd-3m).", "Magnetism: no moments. No lower state came from starting with parallel spins.", "Band gap (revPBE+D3): none, as the valence and conduction bands overlap, by at least 0.65 eV. The density of states at the Fermi level, averaged over about 0.1 eV, is 0.24 per eV per atom."]}, "run_times": {"this_calculation": ["revPBE+D3 single point, 5 runs (8 atoms): from 7 s (72 k-points, spin-polarised) to 13 s (630 k-points) on 4 vCPUs (Intel Xeon), summing to 44 s.", "revPBE+D3 relaxation (8 atoms, 280 k-points, 6 steps): 11 s on 4 vCPUs (Intel Xeon).", "revPBE+D3 single point with band energies, 3 runs (8 atoms, 320 k-points): from 6 s (bands at 17 k-points) to 18 s (bands at 290 k-points) on 4 vCPUs, summing to 32 s.", "revPBE+D3 single point with band energies (8 atoms, 320 k-points, bands at 881 k-points): 7 s on 16 vCPUs (AMD EPYC).", "s-dftd3, D3 dispersion energies at several volumes (8 atoms): 1 s on 4 vCPUs (AMD EPYC).", "Together these used 7.7 vCPU-minutes."]}}